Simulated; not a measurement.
{"material": "amorphous SiO₂/largely crystalline HfO₂ with an oxide layer of 50% In and 50% Na", "family": "dipole layers between amorphous silica and largely crystalline hafnia", "design": {"dopant": "Na", "codopant": "In", "share": 50}, "added_cations_1e14_per_cm2": {"In": 3.63, "Na": 3.63}, "method": "Learned potentials made this structure. NEP89 quenched the two films, and PET-MAD relaxed them, and then, with every mass set to 25 u, melted the middle of the stack at 5000 K, held it at 3200 K for 4.5 ps, cooled it to 1400 K in 9 ps and then to 100 K, and relaxed it. r²SCAN at 500 eV (PAW, Γ point, dipole correction) then relaxed it for up to 12 steps, towards 0.12 eV/Å. Atoms tagged 0 stayed where the potentials put them, and those tagged 2 moved as one body. The undoped stacks' and crystalline oxides' values were calculated beforehand in the DFT code, with the same PAW files. A threshold shift is the vacuum step of a blank, which is the same stack with a layer of HfO₂, less this stack's.", "check_against_measurements": "This method missed its check: for six elements, differences between mean shifts were 0.32 V off, where 0.25 was allowed and predicting no change gives 0.44. That supports a large change's direction, and not its size. The other quantities are unchecked. No measured shift was compared for In. No measured shift was compared for Na.", "limits": "There is no silicon channel, gate metal or fixed charge, and the layer was put at the interface by hand. The potentials have no explicit long-range electrostatics. PET-MAD's energies favour large dipoles more than r²SCAN's do, so it probably exaggerates differences between layers. The slab's free faces can set its gap. The melt's height is fixed by an assumed volume for each oxide, which the added thickness mostly repeats.", "note": "This is one small glass. Its step scatters from glass to glass by 0.6 to 1.2 V, depending on the layer, so only the mean of many is a prediction. A state's shares are as the DFT code divides it among the atoms, and another division would give other shares.", "zero_of_the_shifts": "The blank only adds HfO₂ to HfO₂, which should shift nothing, yet its vacuum step lies 0.26 ± 0.05 V from that of the stack with no layer, for an unknown cause. So the zero of these shifts is unsure by about that much, and those from the blank were mostly more negative than the measured ones.", "threshold_shift_of_all_cells_V": {"mean": -0.918, "standard_error": 0.085, "cells": 128, "mean_from_the_stack_with_no_layer": -0.653}, "r2SCAN": {"vacuum_step_hafnia_less_silica_eV": -0.196, "slab_gap_eV": 2.868, "highest_filled_state_shares": {"O": 0.96, "Si": 0.0, "Hf": 0.04, "In": 0.0, "Na": 0.0}, "lowest_empty_state_shares": {"O": 0.53, "Si": 0.03, "Hf": 0.05, "In": 0.36, "Na": 0.03}, "threshold_shift_V": -0.95, "largest_force_left_eV_per_angstrom": 0.219, "dopants": {"In": {"effective_coordination_number": 4.49, "oxygen_bond_angstrom": 2.134, "share_of_its_oxygens_on_Si": 0.25, "share_of_its_oxygens_on_Hf": 0.75}, "Na": {"effective_coordination_number": 4.09, "oxygen_bond_angstrom": 2.455, "share_of_its_oxygens_on_Si": 0.64, "share_of_its_oxygens_on_Hf": 0.5}}, "Si_O_Si_bridges": 43, "oxygens_on_one_Si": 10, "O_O_bonds": 0}, "structure_from_the_learned_potentials": {"cell_angstrom": [10.5, 10.5, 29.0], "elements": "O O O O O O O O O Si O O Si Si O Si Si Si O O O O O O O Si O O O O O Si O O O O O O O O O O Si Si Si O Si O O O Si O O O Si Si O O Si Si Si O Si O Si Si O O Si O Si Si O Hf O O Hf Hf Hf O O Hf Hf O O O O Hf O O O O Hf Hf Hf Hf Hf O O O O Hf Hf O O O Hf O Hf O O O Hf Hf O O Hf O O Hf O Hf O O O Hf Hf O O O O O O Hf O O O O O O O O O O In O O In Na In O O O O In O Na O Na Na", "tags": "0110111011010100010100100010011100100001110011011111110100010000010011112111221212211112112211111122211222221222112122222212122111112212221211111111111111111111", "positions_angstrom": [[2.528, 2.356, 7.967], [2.915, 7.855, 11.278], [9.3, 0.477, 10.637], [9.384, 2.866, 5.694], [2.617, 2.493, 12.467], [0.668, 4.182, 11.735], [7.701, 8.356, 16.525], [5.701, 1.542, 8.353], [4.556, 2.277, 10.802], [1.751, 7.794, 10.178], [9.777, 0.232, 5.964], [0.828, 6.571, 10.783], [1.121, 2.605, 8.741], [9.384, 1.874, 13.615], [4.651, 5.591, 5.425], [5.046, 5.304, 8.579], [5.757, 1.38, 6.74], [9.804, 9.582, 9.98], [10.267, 6.33, 7.78], [8.089, 1.822, 12.641], [6.161, 8.542, 8.082], [0.676, 4.146, 8.585], [4.107, 2.382, 15.857], [8.3, 8.687, 6.413], [2.06, 7.514, 8.565], [2.782, 2.344, 6.349], [5.064, 2.946, 13.348], [6.246, 7.569, 5.639], [6.214, 5.723, 7.547], [8.964, 8.432, 10.772], [0.879, 9.214, 10.201], [10.267, 5.466, 11.297], [2.756, 3.814, 5.661], [6.211, 10.37, 6.265], [7.132, 1.947, 10.33], [10.495, 1.789, 7.9], [9.468, 9.701, 8.419], [2.093, 6.323, 6.256], [4.251, 1.66, 6.127], [4.453, 9.408, 9.828], [1.32, 2.09, 10.249], [6.392, 7.843, 10.725], [6.706, 8.83, 6.585], [8.045, 3.649, 6.281], [5.315, 2.142, 14.755], [3.819, 4.754, 11.843], [3.29, 5.213, 6.243], [7.692, 7.82, 13.061], [0.175, 1.706, 12.627], [4.7, 6.664, 9.367], [4.051, 3.187, 12.13], [5.677, 4.052, 9.39], [7.117, 10.079, 11.781], [9.402, 5.944, 12.528], [1.117, 7.121, 7.294], [7.904, 0.953, 11.321], [1.428, 1.684, 5.7], [7.371, 4.934, 5.453], [9.78, 4.975, 8.546], [1.16, 2.64, 11.802], [6.162, 5.963, 5.942], [6.855, 2.518, 6.304], [9.676, 9.382, 6.848], [8.59, 4.231, 7.721], [10.389, 1.69, 6.268], [5.358, 8.177, 9.464], [3.717, 4.89, 7.774], [0.492, 8.458, 6.603], [7.558, 8.491, 11.585], [9.27, 5.143, 10.061], [5.763, 2.476, 9.691], [8.651, 6.646, 13.784], [3.591, 9.093, 23.575], [9.422, 7.313, 16.73], [7.581, 2.907, 19.108], [5.83, 7.965, 18.938], [1.842, 2.692, 23.145], [1.842, 7.941, 23.143], [8.234, 3.86, 15.818], [7.094, 6.652, 23.512], [5.562, 10.277, 17.793], [3.591, 5.277, 22.045], [5.342, 7.94, 23.144], [3.187, 5.292, 15.664], [7.211, 5.436, 19.916], [6.713, 2.644, 15.379], [7.168, 0.186, 19.889], [0.096, 0.028, 22.044], [9.416, 2.616, 16.885], [0.125, 9.222, 16.594], [0.09, 3.843, 23.569], [5.341, 9.408, 21.755], [1.731, 2.299, 19.343], [1.834, 6.14, 19.223], [5.383, 5.98, 19.214], [10.34, 0.89, 16.361], [2.585, 7.038, 16.161], [5.085, 0.53, 14.468], [0.093, 6.653, 23.511], [3.593, 1.403, 23.517], [1.843, 4.156, 21.753], [4.029, 8.936, 18.505], [0.389, 9.344, 18.602], [8.844, 9.411, 21.752], [1.844, 1.43, 21.563], [8.845, 6.682, 21.557], [8.842, 2.69, 23.138], [0.093, 9.095, 23.569], [8.855, 4.527, 19.179], [7.089, 3.841, 23.564], [5.339, 1.428, 21.557], [7.093, 1.401, 23.508], [8.843, 1.442, 19.433], [7.333, 9.229, 18.259], [5.342, 6.679, 21.56], [5.54, 4.76, 17.744], [5.34, 2.691, 23.138], [8.841, 4.16, 21.75], [8.848, 1.432, 21.555], [0.092, 5.276, 22.043], [1.845, 6.678, 21.56], [7.092, 0.025, 22.042], [1.966, 8.297, 19.154], [3.592, 3.844, 23.571], [10.262, 2.914, 19.579], [7.091, 5.277, 22.043], [3.592, 0.026, 22.049], [0.042, 5.52, 19.881], [9.747, 7.402, 14.699], [9.245, 8.15, 18.66], [3.656, 6.867, 17.958], [3.295, 9.081, 16.605], [1.845, 9.405, 21.751], [8.843, 7.943, 23.14], [0.933, 6.665, 17.244], [3.592, 6.652, 23.515], [0.092, 1.402, 23.515], [5.34, 4.158, 21.749], [0.004, 0.187, 20.001], [7.093, 9.093, 23.568], [3.593, 5.407, 19.985], [3.746, 2.456, 18.833], [8.862, 0.175, 17.836], [1.273, 0.925, 17.934], [3.293, 0.435, 15.728], [1.903, 4.13, 18.392], [7.896, 5.588, 14.711], [5.343, 1.304, 19.368], [4.574, 9.83, 12.028], [2.958, 6.346, 12.707], [3.712, 10.381, 19.863], [1.418, 0.799, 15.131], [2.424, 7.562, 14.184], [8.79, 5.354, 17.321], [3.721, 3.974, 17.209], [9.426, 3.299, 14.328], [3.217, 0.548, 9.362], [9.263, 0.599, 14.609], [0.592, 9.214, 14.226], [7.185, 9.892, 14.853]]}, "structure_after_r2SCAN": {"cell_angstrom": [10.5, 10.5, 29.0], "elements": "O O O O O O O O O Si O O Si Si O Si Si Si O O O O O O O Si O O O O O Si O O O O O O O O O O Si Si Si O Si O O O Si O O O Si Si O O Si Si Si O Si O Si Si O O Si O Si Si O Hf O O Hf Hf Hf O O Hf Hf O O O O Hf O O O O Hf Hf Hf Hf Hf O O O O Hf Hf O O O Hf O Hf O O O Hf Hf O O Hf O O Hf O Hf O O O Hf Hf O O O O O O Hf O O O O O O O O O O In O O In Na In O O O O In O Na O Na Na", "tags": "0110111011010100010100100010011100100001110011011111110100010000010011112111221212211112112211111122211222221222112122222212122111112212221211111111111111111111", "positions_angstrom": [[2.528, 2.356, 7.967], [2.815, 7.673, 11.33], [9.396, 0.541, 10.619], [9.384, 2.866, 5.694], [2.752, 2.679, 12.429], [0.818, 4.361, 11.664], [8.474, 8.604, 16.35], [5.701, 1.542, 8.353], [4.604, 2.302, 10.729], [1.734, 7.771, 10.176], [9.777, 0.232, 5.964], [0.601, 6.697, 10.568], [1.121, 2.605, 8.741], [9.42, 2.116, 13.532], [4.651, 5.591, 5.425], [5.046, 5.304, 8.579], [5.757, 1.38, 6.74], [9.882, 9.629, 9.972], [10.267, 6.33, 7.78], [8.132, 1.866, 12.6], [6.161, 8.542, 8.082], [0.676, 4.146, 8.585], [4.361, 2.753, 15.529], [8.3, 8.687, 6.413], [2.06, 7.514, 8.565], [2.782, 2.344, 6.349], [5.374, 3.072, 13.111], [6.246, 7.569, 5.639], [6.214, 5.723, 7.547], [9.035, 8.498, 10.763], [0.965, 9.278, 10.183], [10.262, 5.52, 11.237], [2.756, 3.814, 5.661], [6.211, 10.37, 6.265], [7.221, 1.99, 10.264], [10.495, 1.789, 7.9], [9.468, 9.701, 8.419], [2.093, 6.323, 6.256], [4.251, 1.66, 6.127], [4.498, 9.36, 9.973], [1.387, 2.156, 10.256], [6.496, 7.82, 10.734], [6.706, 8.83, 6.585], [8.045, 3.649, 6.281], [5.628, 2.335, 14.542], [4.035, 4.864, 11.747], [3.29, 5.213, 6.243], [7.832, 7.959, 13.075], [0.226, 1.956, 12.572], [4.743, 6.664, 9.383], [4.209, 3.297, 12.025], [5.729, 4.062, 9.348], [7.173, 10.134, 11.696], [9.35, 5.953, 12.45], [1.117, 7.121, 7.294], [7.975, 0.998, 11.272], [1.428, 1.684, 5.7], [7.371, 4.934, 5.453], [9.78, 4.975, 8.546], [1.287, 2.821, 11.774], [6.162, 5.963, 5.942], [6.855, 2.518, 6.304], [9.676, 9.382, 6.848], [8.59, 4.231, 7.721], [10.389, 1.69, 6.268], [5.411, 8.166, 9.511], [3.717, 4.89, 7.774], [0.492, 8.458, 6.603], [7.637, 8.555, 11.571], [9.248, 5.044, 10.058], [5.829, 2.494, 9.661], [8.846, 6.796, 13.726], [4.474, 9.416, 23.219], [10.189, 7.525, 16.442], [8.405, 3.218, 18.834], [6.655, 8.166, 18.643], [2.725, 3.016, 22.788], [2.725, 8.265, 22.786], [8.43, 4.131, 15.847], [7.976, 6.976, 23.155], [6.464, 10.486, 17.526], [4.474, 5.601, 21.688], [6.225, 8.264, 22.787], [3.887, 5.805, 15.028], [8.039, 5.728, 19.555], [6.978, 2.822, 15.274], [8.037, 0.5, 19.557], [0.978, 0.351, 21.688], [9.918, 2.829, 16.632], [0.937, 9.351, 16.252], [0.972, 4.166, 23.212], [6.224, 9.731, 21.399], [2.601, 2.492, 18.963], [2.691, 6.39, 18.858], [6.256, 6.188, 18.785], [10.818, 1.142, 16.0], [3.312, 7.542, 15.883], [5.355, 0.736, 14.376], [0.976, 6.977, 23.155], [4.476, 1.726, 23.161], [2.725, 4.48, 21.397], [4.899, 9.223, 18.211], [1.219, 9.598, 18.247], [9.727, 9.735, 21.395], [2.727, 1.754, 21.207], [9.728, 7.006, 21.2], [9.725, 3.014, 22.781], [0.976, 9.418, 23.212], [9.742, 4.826, 18.92], [7.972, 4.165, 23.208], [6.222, 1.752, 21.201], [7.976, 1.725, 23.152], [9.715, 1.757, 19.088], [8.211, 9.402, 18.11], [6.225, 7.003, 21.203], [6.466, 4.973, 17.208], [6.223, 3.015, 22.782], [9.724, 4.483, 21.393], [9.73, 1.755, 21.199], [0.974, 5.6, 21.686], [2.727, 7.002, 21.203], [7.975, 0.348, 21.686], [2.825, 8.54, 18.768], [4.475, 4.168, 23.214], [11.157, 3.206, 19.176], [7.974, 5.6, 21.686], [4.475, 0.35, 21.692], [0.924, 5.81, 19.551], [10.161, 7.489, 14.402], [10.106, 8.381, 18.416], [4.527, 7.078, 17.49], [4.048, 9.454, 16.412], [2.728, 9.729, 21.395], [9.726, 8.267, 22.783], [1.716, 6.897, 16.921], [4.475, 6.975, 23.158], [0.975, 1.726, 23.158], [6.222, 4.481, 21.392], [0.988, 0.558, 19.603], [7.975, 9.416, 23.212], [4.491, 5.71, 19.602], [4.586, 2.76, 18.467], [9.775, 0.335, 17.622], [2.148, 1.196, 17.432], [3.53, 0.799, 15.623], [2.763, 4.428, 18.002], [8.118, 5.856, 14.794], [6.196, 1.614, 19.008], [4.526, 9.624, 12.334], [3.512, 6.436, 12.904], [4.54, 10.702, 19.501], [1.778, 0.972, 14.671], [3.237, 8.192, 13.967], [9.552, 5.617, 17.097], [4.482, 4.405, 16.753], [9.393, 3.566, 14.184], [3.31, 0.59, 9.56], [9.455, 0.857, 14.56], [1.141, 9.34, 13.79], [7.368, 10.174, 14.98]]}, "run_times": ["melt and quench of 2 cells with the learned potential PET-MAD, 64 runs (160 atoms): 1,886 to 6,805 s each on 4 vCPUs (AMD EPYC, Intel Xeon).", "r²SCAN relaxation, 128 runs (160 atoms): 115 to 591 s each on 16 vCPUs (AMD EPYC, Intel Xeon).", "HSE06 single point, 4 runs (160 atoms): 429 to 851 s each on 16 vCPUs (AMD EPYC, Intel Xeon)."]}